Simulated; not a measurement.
{"formula": "Cs2YGaBr6", "space_group": "P2_1/c", "property": "relaxed structure and formation energy", "method": {"name": "r²SCAN+rVV10", "program": "dft"}, "notes": ["A learned potential took the relaxation's first steps, and DFT finished it. No distortion of lower symmetry was looked for, except any that an order of spins or orbitals brings, so the crystal may be unstable against one.", "The hull is built from a list of measured and predicted phases of these elements, in the same method. Most of those were relaxed by a learned potential and then loosely by DFT, which in a few left the potential's cell as it was.", "In our tests the cohesive energies of 22 transition metals missed by 0.4 eV per atom on average, and a compound carries its elements' errors in proportion.", "A label such as Br1 counts that element's sites, in the structure's order.", "Our list of phases has no other structure of this formula, so none was compared.", "The gap of a halide in r²SCAN+rVV10 is typically 25 to 35% too narrow, by our tests."], "structure": {"cell": {"a": 7.981, "b": 8.085, "c": 13.947, "beta": 124.41}, "sites": [["Cs", "4e", 0.2627, 0.0454, 0.7504], ["Y", "2a", 0, 0, 0], ["Ga", "2d", 0.5, 0, 0.5], ["Br", "4e", 0.1885, -0.0026, 0.2398], ["Br", "4e", 0.2179, 0.7169, 0.0221], ["Br", "4e", 0.311, 0.1971, 0.0281]], "relaxed_in": "r²SCAN+rVV10", "before_relaxation": {"source": "a calculated one from the Alexandria database", "space_group": "P2_1/c", "cell": {"a": 8.179, "b": 8.314, "c": 14.269, "beta": 124.9}, "sites": [["Cs", "4e", 0.2609, 0.0448, 0.75], ["Y", "2a", 0, 0, 0], ["Ga", "2d", 0.5, 0, 0.5], ["Br", "4e", 0.1804, 0.0061, 0.2373], ["Br", "4e", 0.2261, 0.7249, 0.0283], ["Br", "4e", 0.3059, 0.1989, 0.0302]]}}, "values": {"formation_energy_eV_per_atom": -1.824, "energy_above_hull_meV_per_atom": 53, "cohesive_energy_eV_per_atom": 3.61, "band_gap_eV": 3.41, "gap_is_direct": false, "least_direct_gap_eV": 3.42, "density_g_per_cm3": 4.04, "volume_Å3_per_atom": 37.13, "magnetic_order": "none", "dimensions_of_bonding": 3, "is_polar": false, "nearest_neighbours_Å": {"Y–Br": 2.78, "Ga–Br": 3.0, "Cs–Br": 3.62}, "neighbours": {"Cs": "10 Br at 3.62 to 4.42 Å [2 more Br at 4.80 to 4.89 Å]", "Y": "6 Br (4 at 2.78 and 2 at 2.79 Å) [YBr₆ octahedron]", "Ga": "6 Br (2 at 3.00, 2 at 3.02 and 2 at 3.03 Å) [GaBr₆ octahedron]", "Br1": "1 Y at 2.79 Å, 1 Ga at 3.03 Å and 4 Cs (2 at 3.70 to 3.73 and 2 at 4.32 to 4.42 Å)", "Br2": "1 Y at 2.78 Å, 1 Ga at 3.00 Å and 3 Cs (1 at 3.67, 1 at 3.82 and 1 at 4.01 Å)", "Br3": "1 Y at 2.78 Å, 1 Ga at 3.02 Å and 3 Cs (1 at 3.62, 1 at 3.87 and 1 at 3.93 Å)"}, "lowest_mixture_of_other_formulas": [{"formula": "Cs3Y2Br9", "space_group": "R-3c", "share_of_atoms": 0.7, "formation_energy_eV_per_atom": -2.172, "structure_is_from": "the Materials Project"}, {"formula": "CsGaBr3", "space_group": "P2_1/c", "share_of_atoms": 0.25, "formation_energy_eV_per_atom": -1.422, "structure_is_by_analogy": true}, {"formula": "Ga", "share_of_atoms": 0.05}], "energy_above_that_mixture_meV_per_atom": 53}, "notes_on_the_results": {"notes": ["Through its 6 Br, Y shares corners with 6 Ga. Through its 6 Br, Ga shares corners with 6 Y. That count leaves out Cs.", "The formation energy is relative to bcc Cs, hcp Y (ferromagnetic in r²SCAN+rVV10, unlike the real metal; the moments lower that metal by about 40 meV per Y atom), α-Ga and solid Br₂.", "No moments survive from a start with parallel spins.", "The band gap is indirect, from the zone-boundary point k = (0, 0.5, 0.5) to the zone-boundary point k = (0.5, 0, 0). The least direct gap lies at the zone-boundary point k = (0.5, 0, 0). Here k is in the reciprocal axes of the conventional cell."], "on_the_method": {"known_error": "On compounds with a large volume per atom in our tests, it missed measured formation enthalpies by 0.06 eV per atom and volumes by 1.7% on average. Its competing phases and elements may have used any of our builds. Put on one zero, their energies agreed within 0.13 meV per atom in nine of ten, but about one magnetic run in fifty ended in another state."}}, "run_times": {"relaxation_and_ground_state": ["The learned potential PET-MAD, first guess at the structure, which DFT may not use (20 atoms): 10 s on 4 vCPUs (AMD EPYC).", "r²SCAN+rVV10 single point (20 atoms, 18 k-points, spin-polarised): 11 s on 16 vCPUs (Intel Xeon).", "r²SCAN+rVV10 relaxation, 2 runs (20 atoms): 15 s (18 k-points, 6 steps) and 41 s (60 k-points, 2 steps) on 16 vCPUs (Intel Xeon).", "r²SCAN+rVV10 single point with band energies, 2 runs (20 atoms, 18 k-points): 27 s (bands at 31 k-points) and 49 s (bands at 59 k-points) on 16 vCPUs (Intel Xeon).", "Together these used 39 vCPU-minutes."]}}